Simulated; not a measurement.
{"formula": "La4Si2O7S3", "space_group": "I4_1/amd", "property": "point defect", "of": {"defect": "S on Si's site"}, "method": {"name": "HSE06 supercell at one k-point, with the atoms held where r²SCAN left them after a search in PBEsol, and corrected for its size", "program": "VASP 6.6.1, with our DFT code for the band gap and the permittivities, and pydefect 0.10.1 for the correction"}, "notes": ["Charges from +2 to 0 were calculated, in a supercell of 64 atoms whose images lie 11.2 Å apart. There, at one mean-value k-point, away from Γ, VASP relaxed eleven defect structures with PBEsol, and then, with r²SCAN, the best at each charge that the defect held. A relaxation stops, often at its first step in the second functional, once it is predicted to gain under 4 meV more in the first or 8 meV in the second, and that gain is counted. One that runs out of steps may have up to 50 meV left. The size correction (after Kumagai and Oba) uses a static permittivity of 17.3 to 18.4 by axis.", "Only the nearest neighbours are listed, so longer bonds may be left out.", "The remaining notes are on the crystal's structure and ground state.", "The gap in r²SCAN is typically 20 to 30% too narrow, by our tests."], "caution": "Some of these results are doubtful; see the notes after them.", "structure": {"origin_choice": 2, "cell": {"a": 12.159, "c": 14.443}, "sites": [["La", "16g", 0.1709, 0.4209, 0.875], ["La", "16h", 0, 0.0124, 0.3424], ["Si", "16h", 0, 0.1266, 0.0977], ["O", "8e", 0, 0.25, 0.1435], ["O", "16h", 0, 0.0264, 0.1742], ["O", "32i", 0.1164, 0.11, 0.044], ["S", "4a", 0, 0.75, 0.125], ["S", "4b", 0, 0.25, 0.375], ["S", "16f", 0.3506, 0, 0]], "relaxed_in": "r²SCAN", "starting_structure": "a measured one from the Crystallography Open Database"}, "values": {"host_band_gap_eV": 3.74, "stable_charges": null, "transition_levels": [{"charges": "+2/0", "above_valence_band_eV": null, "below_conduction_band_eV": null}]}, "ground_state": {"method": "r²SCAN", "program": "our DFT code", "energy_above_hull_meV_per_atom": 0, "magnetic_order": "none"}, "notes_on_the_results": {"notes": ["VASP then ran HSE06 on two of the defect's structures and on the perfect cell, with the atoms held. Those are the states that were stable in r²SCAN or might become so, and the hybrid hasn't tested any other charge. The valence-band top is the perfect cell's highest level, moved by r²SCAN's step from its k-point to the true top, and the gap of 3.7 eV is HSE06's by our DFT code.", "As the Fermi level rises through the gap, the defect's charge seems to go from +2 to 0. (+2/0) isn't settled: at a charge of +1, the search for a trapped electron found only one that has at most a quarter of its orbital on any one atom, and whose depth this method can't give. Such a carrier can still be a small polaron that one atom shares with its neighbours. By r²SCAN or r²SCAN+rVV10, with the self-interaction taken out, most that we examined had over two thirds of their orbital on seven atoms. Whatever that state's energy, the charges +2 and 0 cross 1.65 eV above the valence-band top and 2.10 eV below the conduction-band bottom. The charge of 0 may not be stable at all, since the state at a charge of +1 may lie lower. No negative state was found to be stable in the gap.", "Counting from the valence-band top, the study from r²SCAN's energies, in the same gap, has (+2/0) unsettled at 1.47 eV.", "At a charge of +2, it has 4 O at 1.46 to 1.51 Å, where Si had 4 O at 1.63 Å. At a charge of 0, it has 3 O at 1.52 to 1.62 Å, where Si had 4 O at 1.63 Å (of which 1 O is now 3.31 Å away), and lies 1.2 Å off the site.", "Much of the conduction-band bottom lies on La, whose 4f levels r²SCAN misplaces, so the defect's levels are less sure than usual. No run was made at a negative charge, since the search stops where PBEsol shows no level of the defect's own for more electrons, so such a state isn't ruled out.", "HSE06 often makes so wide a gap too narrow, by a few tenths of an eV or, in the widest, by over 2 eV, so levels may lie further from one edge or both than is given, and one just inside the true gap may be missed."], "on_the_method": {"known_error": "This sort of defect wasn't checked systematically, but donors' levels deeper than 0.1 eV were 0.3 eV from measured ones on average, and anion vacancies' 0.5 eV."}}, "run_times": {"this_property": ["Our DFT code, r²SCAN single point (64 atoms, 2×2×2 k-mesh): 18 s on 4 vCPUs (AMD EPYC 9R45).", "Our DFT code, HSE06 single point with band energies (64 atoms, 2×2×2 k-mesh, bands at 1 k-point): 7.5 min on 32 vCPUs (Intel Xeon).", "Our DFT code, r²SCAN single point with band energies (64 atoms, 16 k-points, bands at 4 k-points): 15 s on 16 vCPUs (Intel Xeon).", "Our DFT code, r²SCAN DFPT Γ-point phonons, permittivity and Born charges with their ground state (64 atoms, 16 k-points, further k-points of its own for the field's response): 5.3 min on 16 vCPUs (AMD EPYC).", "pydefect, finite-size charge corrections, 16 runs: 2 to 3 s each on 4 vCPUs, summing to 35 s.", "Its runs, timed or not, include those on the perfect crystal, and the semilocal search for the defect's structures."]}}